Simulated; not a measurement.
{"formula": "Zn3BeS4", "space_group": "R3m", "property": "Seebeck coefficient against doping and temperature", "of": {"carriers": "electrons"}, "method": {"name": "Boltzmann equation at a constant relaxation time, on r²SCAN's bands with spin–orbit coupling", "program": "The DFT code and BoltzTraP2 26.3.1", "known_error": "In our only tests with gaps over 1 eV in r²SCAN, on three oxides and TiCoSb, whose gaps reach 2.2 eV, it fell short of all 14 measured coefficients, typically by a third. Our checks add no k-points between the lines that a note describes, so a value can occasionally be off by several times what they show, above all where many bands cross near an edge, as in a supercell."}, "notes": ["Each mass is that of one parabolic band with as many electrons and the same conductivity or Seebeck coefficient.", "The values without an axis are for grains of all orientations side by side.", "While one sign of carrier conducts, the coefficient depends on how the relaxation time changes with energy, and not on its length. The second set of values has scattering in proportion to the density of states, which in doped crystals missed measurements by more, nearly always falling short, and sometimes had the wrong sign.", "Doping only moves the Fermi level in the static crystal's bands, which is crude at 10²¹ per cm³. Phonon drag and polarons are left out, and whether the crystal can be so doped or so heated isn't calculated.", "The remaining notes are on the crystal's structure and ground state.", "The gap in r²SCAN is typically 20 to 30% too narrow, by our tests."], "caution": "Some of these results are doubtful; see the notes after them.", "structure": {"cell": {"a": 3.722, "c": 36.596}, "sites": [["Zn", "3a", 0, 0, 0], ["Zn", "3a", 0, 0, 0.247], ["Zn", "3a", 0, 0, 0.494], ["Be", "3a", 0, 0, 0.7466], ["S", "3a", 0, 0, 0.1837], ["S", "3a", 0, 0, 0.4303], ["S", "3a", 0, 0, 0.6895], ["S", "3a", 0, 0, 0.9367]], "relaxed_in": "r²SCAN", "starting_structure": "a calculated one from the Materials Project"}, "values": {"net_doping_per_cm3": [1e+18, 1e+19, 1e+20, 1e+21], "seebeck_coefficient_microvolt_per_K": {"300 K": [-307, -131, -60, null], "600 K": [-410, -224, -123, null], "900 K": [-504, -315, -180, null]}, "seebeck_coefficient_with_scattering_by_density_of_states_microvolt_per_K": {"300 K": [-260, -92, 29, null], "600 K": [-344, -156, -4, null], "900 K": [-400, -207, -43, null]}, "seebeck_coefficient_by_axis_microvolt_per_K": {"a": {"300 K": [-307, -131, -60, null], "600 K": [-410, -224, -123, null], "900 K": [-506, -317, -183, null]}, "c": {"300 K": [-307, -131, -61, null], "600 K": [-410, -224, -121, null], "900 K": [-502, -312, -175, null]}}, "conductivity_over_relaxation_time_1e18_per_ohm_m_s": {"300 K": [0.12, 1.1, 9.1, null], "600 K": [0.11, 1.1, 8.6, null], "900 K": [0.095, 0.93, 7.9, null]}, "conductivity_over_relaxation_time_by_axis_1e18_per_ohm_m_s": {"a": {"300 K": [0.12, 1.1, 9.1, null], "600 K": [0.11, 1.1, 8.6, null], "900 K": [0.095, 0.93, 7.9, null]}, "c": {"300 K": [0.12, 1.1, 9.1, null], "600 K": [0.11, 1.1, 8.6, null], "900 K": [0.095, 0.93, 7.8, null]}}, "fermi_level_above_the_conduction_band_bottom_eV": {"300 K": [-0.02, 0.06, 0.27, null], "600 K": [-0.11, 0.03, 0.24, null], "900 K": [-0.23, -0.04, 0.19, null]}, "conductivity_mass_in_electron_masses": {"300 K": [0.24, 0.25, 0.31, null], "600 K": [0.26, 0.27, 0.33, null], "900 K": [0.3, 0.3, 0.36, null]}, "seebeck_mass_in_electron_masses": {"300 K": [0.23, 0.23, 0.44, null], "600 K": [0.26, 0.27, 0.5, null], "900 K": [0.36, 0.38, 0.58, null]}, "highest_power_factor_over_relaxation_time_1e10_W_per_m_K2_s": {"300 K": 7.2, "600 K": 23, "900 K": 44}, "doping_at_that_power_factor_per_cm3": {"300 K": 4e+20, "600 K": 5e+20, "900 K": 6e+20}, "seebeck_coefficient_at_that_power_factor_microvolt_per_K": {"300 K": -53, "600 K": -86, "900 K": -108}, "with_a_coefficient_of_at_least_100_microvolt_per_K": {"highest_power_factor_over_relaxation_time_1e10_W_per_m_K2_s": {"300 K": 1.9, "600 K": 22}, "doping_at_that_power_factor_per_cm3": {"300 K": 1e+19, "600 K": 3e+20}, "seebeck_coefficient_at_that_power_factor_microvolt_per_K": {"300 K": -133, "600 K": -101}}, "gap_of_these_bands_eV": 3.15}, "ground_state": {"method": "r²SCAN", "program": "dft", "energy_above_hull_meV_per_atom": 37, "magnetic_order": "none"}, "notes_on_the_results": {"notes": ["The bands have a gap of 3.15 eV, against a gap of 3.17 eV without spin–orbit coupling.", "The sums count the calculated bands' states within 1.2 eV of the band edges, with BoltzTraP2's limit on the Fermi function's argument (fd._FD_XMAX) set to 60. For the second set, our script finds the mean squared velocity at each energy in bins of 0.005 meV, on up to eight randomly shifted k-meshes.", "BoltzTraP2 interpolated the bands from 924 k-points that symmetry leaves distinct, and misses further points near the edges by about 1 meV. The crystal's lattice planes lie up to 12.2 Å apart, so each k-point near a band edge was put on a line of 16 across the zone, at right angles to those planes. As a check, the sums were repeated with lines of half as many, and with a Fourier series that is smoother from one line to the next, each time with other random shifts. That changes the given tables of Seebeck coefficients and conductivities by 1% or less, with a coefficient's size taken as at least 86 μV/K and at most 500.", "A null Seebeck coefficient at one doping is where the Fermi level would lie over 0.5 eV beyond the gap, which wasn't calculated.", "The highest power factor is sought among the dopings of 10¹⁷ to 10²¹ per cm³ that give the coefficient the carriers' own sign, and leave the Fermi level within 0.5 eV of the gap. At 300 and 600 K its coefficient is under 100 μV/K in size, so the carriers' own conduction of heat would leave a poor thermoelectric."]}, "run_times": {"this_property": ["r²SCAN+SOC single point with band energies, 3 runs (8 atoms, 100 k-points): from 7 s (bands at 30 k-points) to 14 s (bands at 87 k-points) on 16 vCPUs (AMD EPYC), summing to 31 s.", "r²SCAN+SOC single point with band energies, 4 runs (8 atoms, 100 k-points, bands at 199 k-points): 57 s to 3.7 min each on 4 vCPUs, summing to 11 min.", "BoltzTraP2, band interpolation and Boltzmann transport, 3 runs (8 atoms, 20 bands): from 36 s (476 irreducible k-points) to 49 s (924 irreducible k-points) on 4 vCPUs (AMD EPYC), summing to 2.1 min.", "Together these used 60 vCPU-minutes."]}}